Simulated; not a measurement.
{"formula": "Sc2IrSi", "space_group": "Amm2", "property": "Mössbauer parameters", "of": {"nucleus": "193Ir"}, "method": {"name": "r²SCAN", "program": "dft", "known_error": "These runs use's own PAW data, which differ from the ground state's."}, "notes": ["Spin–orbit coupling is left out, which can move the gradients at and beside Ir. In our tests it moved some heavy elements' by next to nothing, and Bi's in Bi₂Se₃ by over half."], "values": {"sites": {"Ir": {"isomer_shift_mm_per_s": 1.94, "quadrupole_splitting_mm_per_s": -3.56, "Vzz_1e21_V_per_m2": -21.1, "asymmetry": 0.76, "Vzz_axis": "along c"}}}, "structure": {"cell": {"a": 3.755, "b": 3.92, "c": 10.072}, "sites": [["Sc", "2a", 0, 0, 0], ["Sc", "2b", 0.5, 0, 0.2857], ["Ir", "2a", 0, 0, 0.7242], ["Si", "2b", 0.5, 0, 0.5724]], "relaxed_in": "r²SCAN", "starting_structure": "a guess, made by putting other elements into a known structure and scaling its cell"}, "ground_state": {"method": "r²SCAN", "program": "dft", "energy_above_hull_meV_per_atom": 109, "magnetic_order": "none"}, "notes_on_the_results": {"notes": ["The parameters are for atoms at rest. Velocities are for the γ ray of 73 keV. The splitting has the sign of eQVzz, for the ground level's tabulated quadrupole moment Q of +751 mb (Stone, IAEA, INDC(NDS)-0833, 2021).", "By Löwdin's projections in the DFT code, Ir's d orbitals hold 8.17 electrons, and dxy + dx²−y² − (dxz + dyz)/2 − dz² is +0.09, with z along the axis of Vzz. These counts move charge from anions to cations, so they compare only between sites with like neighbours, and to about 0.03 electron. A positive imbalance makes Vzz more positive, but uneven p orbitals, which aren't counted, often outweigh it.", "The isomer shift is against Ir metal, from the density at the nucleus by a straight line that is fitted to the measured shifts of 7 sites. So few sites make the known error itself unsure, and five of them are complex ions, which we calculated in salts of our own choice."]}, "run_times": {"this_property": ["r²SCAN single point with electric field gradients (4 atoms, 13,440 k-points): 3.4 min on 4 vCPUs (Intel Xeon).", "r²SCAN single point with electric field gradients on a coarser k-mesh as a check (4 atoms, 5,400 k-points): 1.9 min on 4 vCPUs (Intel Xeon).", "r²SCAN single point (4 atoms, 2,880 k-points): 39 s on 4 vCPUs (AMD EPYC).", "Together these used 24 vCPU-minutes."]}}